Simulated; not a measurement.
{"formula": "Ga3AlN4", "space_group": "P-43m", "property": "point defect", "of": {"defect": "interstitial Ga"}, "method": {"name": "HSE06 supercell at one k-point, with the atoms held where r²SCAN left them after a search in PBEsol, and corrected for its size", "program": "VASP 6.6.1, with our DFT code for the band gap and the permittivities, and pydefect 0.10.1 for the correction", "known_error": "This sort of defect wasn't checked systematically, but donors' levels deeper than 0.1 eV were 0.3 eV from measured ones on average, and anion vacancies' 0.5 eV."}, "notes": ["Each charge's spin was chosen in PBEsol, at a k-point that splits degenerate levels, so a higher one may be the true one. Only its likeliest places were calculated, so a lower one may have been missed. Only the nearest neighbours are listed, so longer bonds may be left out.", "The remaining notes are on the crystal's structure and ground state.", "The gap in r²SCAN is typically 20 to 30% too narrow, by our tests."], "caution": "Some of these results are doubtful; see the notes after them.", "structure": {"cell": {"a": 4.466}, "sites": [["Ga", "3c", 0, 0.5, 0.5], ["Al", "1a", 0, 0, 0], ["N", "4e", 0.2447, 0.2447, 0.2447]], "relaxed_in": "r²SCAN", "starting_structure": "a calculated one from the Open Quantum Materials Database"}, "values": {"host_band_gap_eV": 3.63, "stable_charges": null, "transition_levels": [{"charges": "+3/0", "above_valence_band_eV": null, "below_conduction_band_eV": null}]}, "ground_state": {"method": "r²SCAN", "program": "our DFT code", "energy_above_hull_meV_per_atom": 12, "magnetic_order": "none"}, "notes_on_the_results": {"notes": ["Charges from +3 to −1 were calculated, in a supercell of 72 atoms whose images lie 10.0 Å apart. There, at one mean-value k-point, away from Γ, VASP relaxed 15 defect structures with PBEsol, and then, with r²SCAN, the best at each charge that the defect held. A relaxation stops, often at its first step in the second functional, once it is predicted to gain under 4 meV more in the first or 8 meV in the second, and that gain is counted. One that runs out of steps may have up to 50 meV left. The size correction (after Kumagai and Oba) uses a static permittivity of 9.4.", "VASP then ran HSE06 on four of the defect's structures and on the perfect cell, with the atoms held. Those are the states that were stable in r²SCAN or might become so, and the hybrid hasn't tested any other charge. The valence-band top is the perfect cell's highest level, moved by r²SCAN's step from its k-point to the true top, and the gap of 3.6 eV is HSE06's by our DFT code.", "The study in r²SCAN has these doubts. At a charge of +1 the search missed a lower structure, that of the next charge, so its energy and levels aren't settled. A charge of +2 may be stable too, since there is only a bound on its energy. The hybrid ran only on its structures, so a level beside a charge of +1 isn't settled here either.", "As the Fermi level rises through the gap, the defect's charge seems to go from +3 to 0. (+3/0) isn't settled: at a charge of +2, the search for a trapped electron found only one that has at most a quarter of its orbital on any one atom, and whose depth this method can't give. Such a carrier can still be a small polaron that one atom shares with its neighbours. By r²SCAN or r²SCAN+rVV10, with the self-interaction taken out, most that we examined had over two thirds of their orbital on seven atoms. Whatever that state's energy, the charges +3 and +1 cross 3.25 eV above the valence-band top and 0.38 eV below the conduction-band bottom. The charge of 0 may not be stable at all, since the state at a charge of +2 may lie lower. No negative state was found to be stable in the gap (though the crossing (0/−1) lies only 0.08 eV inside the conduction band).", "Counting from the valence-band top, the study from r²SCAN's energies, in the same gap, has (+3/+1) unsettled at 3.20 eV; (+1/0) at 3.33 eV; (0/−1) at 3.35 eV. Not all of that study's levels are settled.", "At a charge of +3, it has 4 N at 1.92 Å. At a charge of 0, with one unpaired electron, it has 3 N at 1.88 to 2.18 Å and 1 Ga at 2.19 Å, and one N atom has moved 0.8 Å off its site.", "At a charge of 0 a carrier has a wide orbital, which in so small a cell gains up to 0.16 eV too much by exchange with itself, so it may be bound that much less.", "These further numbers aren't settled. By HSE06's own states, at +3, +1, 0 and −1, (+3/0) lies 0.41 eV below the conduction-band bottom. The energy of an electron in a wide orbital depends on the cell. At its one k-point, the perfect crystal's lowest empty level lies 1.02 eV above the conduction-band bottom, and the electron gains up to 0.16 eV by exchange with itself.", "HSE06 often makes so wide a gap too narrow, by a few tenths of an eV or, in the widest, by over 2 eV, so levels may lie further from one edge or both than is given, and one just inside the true gap may be missed.", "The remaining notes are on the crystal's structure and ground state.", "Another structure of this formula, one from the Materials Project in space group Pm, lies 8 meV per atom below the crystal."]}, "run_times": {"this_property": ["Our DFT code, r²SCAN single point (8 atoms, 5×5×5 k-mesh): 5 s on 4 vCPUs (AMD EPYC).", "Our DFT code, HSE06 single point (8 atoms, 5×5×5 k-mesh): 6 s on 16 vCPUs (AMD EPYC).", "Our DFT code, r²SCAN single point with band energies (8 atoms, 256 k-points, bands at 4 k-points): 6 s on 4 vCPUs (AMD EPYC).", "Our DFT code, r²SCAN DFPT Γ-point phonons, permittivity and Born charges with their ground state (8 atoms, 256 k-points, further k-points of its own for the field's response): 11 s on 16 vCPUs (AMD EPYC).", "pydefect, finite-size charge corrections, 25 runs: 2 to 4 s each on 4 vCPUs, summing to 59 s.", "Its runs, timed or not, include those on the perfect crystal, and the semilocal search for the defect's structures."]}}